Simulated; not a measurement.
{"formula": "Tb2ZrS5", "space_group": "Pnma", "property": "elastic stiffness", "method": {"name": "r²SCAN, from the stresses under strains of about 1% with the atoms relaxed, at 0 K", "program": "our DFT code", "known_error": "In our tests of r²SCAN on semiconductors and insulators without moments, the bulk modulus was typically 6% from the measured one (167 crystals), and the shear modulus 4%, mostly too high (57)."}, "notes": ["The constants are the independent ones, in Voigt's notation, with x along a and y in the plane of a and b.", "The first three moduli are a polycrystal's, as Hill's means of Reuss's and Voigt's bounds, and they give the sound speeds and the Debye temperature. The hydrostatic bulk modulus is a single crystal's, in the limit of zero pressure. The minimum conductivity is Cahill's estimate of what vibrations alone would carry in the same solid fully disordered, at high temperature, and isn't the crystal's.", "An elastically stable crystal can still have unstable vibrations.", "With 4f held in the core, any softening from those electrons' order or their response to a strain is left out. In our tests on 19 such crystals of trivalent lanthanides, eight of them elements, the bulk modulus was typically 4% from the measured one.", "The remaining notes are on the crystal's structure and ground state.", "Tb is calculated as trivalent, with its 4f electrons held in the core, so their moment and levels are left out. Its PAW file is pslibrary's, regenerated with an added f projector that was set by agreement with VASP.", "The gap in r²SCAN is typically 20 to 30% too narrow, by our tests."], "structure": {"cell": {"a": 11.595, "b": 7.769, "c": 7.273}, "sites": [["Tb", "8d", 0.1787, 0.0024, 0.0218], ["Zr", "4c", 0.4938, 0.25, 0.0773], ["S", "4c", 0.208, 0.25, 0.3095], ["S", "4c", 0.318, 0.25, 0.8316], ["S", "4c", 0.4969, 0.25, 0.4488], ["S", "8d", 0.0941, 0.0366, 0.6604]], "relaxed_in": "r²SCAN", "starting_structure": "a calculated one from the Materials Project"}, "values": {"bulk_modulus_GPa": 91.2, "shear_modulus_GPa": 48.8, "young_modulus_GPa": 124, "poisson_ratio": 0.27, "elastically_stable": true, "elastic_constants_GPa": {"C11": 131, "C12": 69.5, "C13": 54.9, "C22": 174, "C23": 60.3, "C33": 154, "C44": 53.6, "C55": 51.0, "C66": 50.2}, "density_g_per_cm3": 5.77, "hydrostatic_bulk_modulus_GPa": 90.4, "bulk_modulus_bounds_GPa": [90.4, 92.0], "shear_modulus_bounds_GPa": [48.4, 49.2], "universal_anisotropy_index": 0.1, "bulk_over_shear_modulus": 1.87, "young_moduli_along_x_y_z_GPa": [95.7, 130, 123], "linear_compressibilities_along_x_y_z_per_TPa": [4.69, 2.54, 3.84], "longitudinal_sound_speed_km_per_s": 5.2, "transverse_sound_speed_km_per_s": 2.91, "mean_sound_speed_km_per_s": 3.24, "debye_temperature_K": 352, "minimum_lattice_thermal_conductivity_W_per_m_K": 0.82}, "ground_state": {"method": "r²SCAN", "program": "our DFT code", "energy_above_hull_meV_per_atom": 0, "magnetic_order_without_4f_moments": "none"}, "run_times": {"this_property": ["Our DFT code, r²SCAN relaxation in a fixed cell for the elastic constants, 7 runs (32 atoms, 36 k-points): from 21 s (3 steps) to 53 s (5 steps) on 16 vCPUs (AMD EPYC), summing to 4.4 min."]}}